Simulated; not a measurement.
{"step": "AlH(CH3)2Br* + TaBr4* → Al(CH3)2Br* + TaHBr4*", "face": "Al₃Ta(110)", "about": "Part of a network of reactions for the thermal atomic layer deposition of Al3Ta on itself. The slab was cut from the crystal at rev-vdW-DF2's lattice (a = 3.846, c = 8.550 Å), and is 8.1 Å thick, with its lowest 57% of atoms held and Al outermost. In rev-vdW-DF2 it had the lowest surface energy of 23 endings of 9 low-index faces that aren't polar, each in its smallest cell, at chemical potentials midway between those of the film's equilibria with its two neighbouring solids. In rev-vdW-DF2's tests of this slab with Cl, CO and an adatom, a finer k-mesh than the energies' moved an energy of adsorption by up to 0.01 eV (0.7%), a wider cell (where the site was the same) by 0.01 eV (0.6%), and more held layers by 0.04 eV (2.3%), where the percentages are of those energies' mean size.", "method": "Plane-wave PAW DFT in our DFT code. rev-vdW-DF2 made the structures and vibrations, from starts that learned potentials proposed, and r²SCAN+rVV10, optB88-vdW and RPBE are single points on those structures. optB88-vdW is close kin to rev-vdW-DF2, so their agreement shows little, and RPBE has no dispersion, so it binds large fragments too weakly. A star marks what is adsorbed. Each fragment is alone in its cell on a clean face, where a film that grows is crowded and rough. Energies are electronic, with no zero-point energy unless they say so. The slab is Al66Ta18, with its lowest 48 atoms held, in a cell of 1.40 nm² by 27.5 Å, with a dipole correction. Its k-mesh is 2×2 shifted for structures and 3×3 for energies, which are extrapolated from a Gaussian smearing of 0.2 eV. Each energy had a search for lower electronic states. rev-vdW-DF2's also tested for a magnet, and the other methods have spin only where it found one. Wavenumbers are with the slab held still, so by the reduced mass the stretch of a bond to one of its atoms is too low, by up to about half where that atom is much the lighter. Reactants and products are each at their lowest found, and apart, from runs that aren't among those timed here. Atoms count as bonded within 1.22 times the sum of their covalent radii plus 0.1 Å, and hollows of different stacking aren't told apart.", "search": "The learned potential PET-MAD began 36 scans and 80 guesses with the bonds half made, and refined the lowest, which it also tried at 24 other places. Another learned potential climbed from 32 copies of the lowest tops. DFT tried 1 of the lowest paths, and a lower one may exist. Moves between sites and conformers are taken to be faster than the step. One calculator jumped between all these structures, which is the likely cause of any warning on its trajectory's energy.", "known_errors": ["Against 15 barriers of small molecules on Ru, Rh, Ir and NiAl, derived from measurements (three are those of functionals that match molecular beams, one of them RPBE), the mean absolute error was 0.41 eV (46% of the mean size) in rev-vdW-DF2, 0.50 (55%) in r²SCAN+rVV10, 0.35 (39%) in optB88-vdW and 0.16 (18%) in RPBE. On average rev-vdW-DF2 put the 7 from the gas 0.56 eV (77%) too low, the 5 splittings on the surface 0.29 eV (31%) too low and the 3 recombinations 0.28 eV (22%) too high. In rev-vdW-DF2, 29 differences between them of over 0.2 eV (0.87 on average) were 58% off, and 86% had the right sign. So rev-vdW-DF2 missed our pass mark (0.2 eV and 25%, with differences under 50% off and 85% right in sign). RPBE met it. Trends between faces are barely tested. No measured case had a halogen, a precursor or a large ligand, or was on Mo or a silicide.", "In all 26 whole reactions that were checked against tabulated enthalpies (of metal halides, carbonyls and RuO₄), all four methods put the way from the gaseous precursor to the film too far uphill, by a mean 1.6 to 1.9 eV a molecule (47% to 57% of the mean size). Their spread doesn't show this error, and how it's shared among the steps is unknown.", "A random 162 steps were searched again on PET-MAD alone, about three times as hard and from another seed. In rev-vdW-DF2 its top was over 0.1 eV lower (about 14% of a typical barrier) in 24, and that much higher in 11. Only 10 of the lower ones were converged saddles that lead to the products, and those were at most 0.5 eV lower.", "As a test of the program alone, VASP made r²SCAN+rVV10 single points on the same structures for 1099 steps of smaller fragments without spin. Its barriers differed from our DFT code's by a mean 0.004 eV (0.6% of their mean size), and by at most 0.03."], "outcome": "The top is a saddle that was converged on DFT's forces, with a negative curvature along its mode. DFT relaxations from its two sides gave the structures before and after it. Those could stop at 0.05 eV/Å, so either may be a shelf and no true minimum.", "reaction_energy_eV": {"rev-vdW-DF2": 0.01, "r²SCAN+rVV10": -0.13, "optB88-vdW": 0.16, "RPBE": 0.22, "range": "0.35 eV, 269% of their mean size (0.29 eV without RPBE)", "signs": "differ"}, "in_rev-vdW-DF2": {"apart": {"AlH(CH3)2Br*": "Br to 1 Al; H to 1 Al", "TaBr4*": "Ta to 4 Al and 1 Ta; Br to 1 Al (×4)", "Al(CH3)2Br*": "Al to 3 Al and 1 Ta; Br to 1 Al; C to 1 Al", "TaHBr4*": "Ta to 4 Al and 1 Ta; Br to 2 Al; Br to 1 Al (×2); H to 1 Al"}, "along_the_path": {"before": {"eV_against_the_top_on_the_structures_mesh": -0.49, "parting_Al1–H11_Å": 1.85, "forming_H11–Ta12_Å": 3.46, "bonded": "Al to 2 Al and 1 Ta; Br to 1 Al (×3); C to 1 Al; H to 1 Ta; Ta to 3 Al and 1 Ta; Br to 2 Al"}, "top": {"eV_against_the_top_on_the_structures_mesh": 0.0, "parting_Al1–H11_Å": 2.81, "forming_H11–Ta12_Å": 2.34, "bonded": "Al to 3 Al and 1 Ta; Br to 1 Al (×2); C to 1 Al; H to 2 Al; Ta to 3 Al and 1 Ta; Br to 2 Al (×2)"}, "after": {"eV_against_the_top_on_the_structures_mesh": -0.67, "parting_Al1–H11_Å": 3.09, "forming_H11–Ta12_Å": 1.75, "bonded": "Al to 3 Al and 1 Ta; Br to 1 Al (×3); C to 1 Al; H to 1 Al; Ta to 3 Al and 1 Ta; Br to 2 Al"}}, "at_the_top": {"bonds_to_the_slab_Å": {"Al1–Al(s)": [2.58, 3.02, 3.16], "Al1–Ta(s)": [2.81], "Br2–Al(s)": [2.58], "C7–Al(s)": [2.16], "H11–Al(s)": [1.81, 1.99], "Ta12–Al(s)": [2.73, 2.91, 3.04], "Ta12–Ta(s)": [3.5], "Br14–Al(s)": [2.5, 2.9], "Br15–Al(s)": [2.45], "Br16–Al(s)": [2.65, 2.66]}, "own_bonds_Å": {"Al1–Br2": 2.73, "Al1–C3": 1.98, "Al1–C7": 2.24, "Br2–Ta12": 2.73, "Ta12–Br13": 2.6, "Ta12–Br14": 2.83, "Ta12–Br15": 2.77, "Ta12–Br16": 2.85}, "bader_charge_e": -3.16, "bader_charges_e": {"Al1": 1.43, "Br2": -0.72, "C3": -0.71, "C7": -0.9, "Ta12": 1.0, "Br13": -0.52, "Br14": -0.68, "Br15": -0.68, "Br16": -0.71}, "work_function_eV": {"clean": 4.01, "with_it": 4.74}, "d_band_centre_of_the_bonded_atoms_when_clean_eV": 0.47, "moment_of_the_cell_μB": 0.68, "largest_move_of_a_slab_atom_Å": 0.24, "wavenumbers_cm-1": "1000i 31 37 43 52 59 66 80 89 95 100 106 112 124 128 134 144 145 152 157 162 169 180 188 201 219 276 286 383 579 607 633 649 686 716 1170 1181 1212 1376 1381 1395 1399 2908 2919 2964 2993 2998 3010"}}, "run_times": ["a search for a fragment's poses with the learned potential PET-MAD (95 atoms): 519 s on 16 vCPUs (AMD EPYC).", "a search for a step's saddles with the learned potential PET-MAD (100 atoms): 4,080 s on 16 vCPUs (AMD EPYC).", "rev-vdW-DF2 search for a saddle and its ends in our DFT code, with the learned potential PET-MAD choosing the steps (100 atoms): 967 s on 16 vCPUs (AMD EPYC).", "rev-vdW-DF2 relaxation of a slab in our DFT code (84 atoms): 35 s on 16 vCPUs (AMD EPYC).", "rev-vdW-DF2 single point on a slab in our DFT code, with a search for lower electronic states, 3 runs (84 to 100 atoms): 17 to 416 s each on 16 vCPUs (AMD EPYC).", "r²SCAN+rVV10 single point on a slab in our DFT code, with a search for lower electronic states, 2 runs (84 to 100 atoms): 101 to 336 s each on 16 vCPUs (AMD EPYC).", "optB88-vdW single point on a slab in our DFT code, with a search for lower electronic states, 2 runs (84 to 100 atoms): 38 to 399 s each on 16 vCPUs (AMD EPYC, Intel Xeon).", "RPBE single point on a slab in our DFT code, with a search for lower electronic states, 2 runs (84 to 100 atoms): 43 to 315 s each on 16 vCPUs (AMD EPYC, Intel Xeon).", "searches for saddles and their ends with a learned potential, and not DFT (100 atoms): 10 s on one shared H100.", "rev-vdW-DF2 force constants of an adsorbate by finite differences in our DFT code, 3 runs (100 atoms): 905 to 1,986 s each on 16 vCPUs (AMD EPYC, Intel Xeon)."]}